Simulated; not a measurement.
{"material": "an amorphous solid of 77.6% SiO₂, 22.4% Na₂O by moles", "nominal_atomic_percent": {"Na": 14.93, "O": 59.2, "Si": 25.87}, "how_its_cells_were_made": "The learned potential PET-MAD-S 1.6 cooled 6 melts of about 100 atoms (starting temperature 3800 to 4200 K) at 83 to 93 K/ps, with its pressure corrected to DFT's, to 45% of their starting temperature, and then to 300 K in a few ps. VASP, in r²SCAN+rVV10 without spin, then relaxed each glass's atoms and volume at 0 K. Springs kept the hot anions from pairing. So fast a quench leaves more disorder than a real glass has, and the composition may really crystallise or unmix.", "cell": "Number 5 of 6. One cell's values scatter about the glass's.", "atoms_in_the_cell": {"Na": 14, "O": 59, "Si": 26}, "structure": {"method": "A learned potential's quench, last relaxed in r²SCAN+rVV10 by our DFT code.", "cubic_cell_side_angstrom": 10.922, "positions_angstrom": {"Na": [[2.67, 10.21, 9.01], [9.41, 6.83, 1.52], [10.09, 9.59, 8.33], [2.96, 10.21, 2.9], [5.48, 2.04, 7.99], [8.71, 0.77, 9.61], [1.02, 4.73, 3.28], [6.03, 9.54, 7.49], [0.46, 8.14, 4.0], [10.31, 3.82, 0.19], [8.35, 5.28, 4.32], [9.02, 2.64, 3.14], [10.49, 0.35, 5.29], [7.02, 3.49, 0.05]], "O": [[3.2, 6.04, 7.07], [3.15, 9.05, 6.88], [2.63, 2.88, 0.18], [7.56, 6.34, 6.28], [8.79, 10.02, 3.57], [7.63, 2.61, 7.38], [8.06, 7.36, 10.61], [1.41, 9.12, 1.4], [8.79, 0.22, 7.37], [3.95, 7.69, 4.66], [7.14, 9.91, 9.85], [0.84, 6.67, 2.17], [4.89, 8.26, 2.44], [9.08, 7.46, 8.13], [6.54, 1.6, 10.0], [5.53, 8.2, 10.88], [1.56, 10.17, 4.9], [4.78, 10.8, 8.97], [4.14, 10.66, 5.08], [5.14, 7.48, 6.75], [0.56, 10.32, 9.98], [6.41, 0.66, 6.09], [1.63, 0.65, 1.23], [10.17, 3.97, 4.48], [5.51, 2.24, 1.9], [5.45, 10.81, 0.75], [4.91, 2.19, 4.49], [1.1, 4.79, 6.11], [6.71, 6.93, 8.67], [6.56, 8.71, 4.45], [1.75, 2.55, 8.63], [5.94, 0.13, 3.36], [3.16, 7.23, 0.78], [1.78, 7.35, 5.72], [7.74, 9.15, 1.36], [2.58, 0.68, 6.98], [9.86, 3.94, 7.22], [7.9, 4.88, 8.75], [1.2, 4.77, 9.99], [9.79, 5.85, 9.95], [0.9, 7.37, 10.51], [8.67, 1.64, 5.07], [9.2, 2.83, 9.61], [0.76, 6.59, 8.09], [6.06, 6.28, 3.77], [10.24, 6.63, 5.93], [8.83, 7.39, 3.56], [3.36, 3.27, 6.74], [10.09, 10.53, 1.31], [2.96, 2.28, 2.71], [7.82, 0.83, 1.74], [4.61, 4.36, 3.02], [0.79, 2.33, 6.13], [3.64, 4.31, 9.07], [0.52, 3.02, 1.85], [5.47, 5.96, 1.21], [7.34, 4.42, 2.33], [8.71, 8.72, 5.84], [5.48, 4.88, 7.22]], "Si": [[5.97, 5.18, 2.56], [7.09, 8.64, 10.86], [0.41, 6.14, 9.59], [4.47, 2.77, 3.04], [8.89, 7.27, 6.54], [3.89, 4.65, 7.48], [5.43, 0.68, 4.8], [5.38, 7.75, 3.91], [3.46, 7.52, 6.23], [0.67, 10.39, 0.62], [0.83, 6.33, 6.5], [6.2, 6.37, 7.25], [8.28, 6.44, 9.23], [8.19, 8.65, 4.27], [6.18, 0.77, 1.89], [2.32, 3.62, 9.72], [8.65, 10.35, 1.99], [5.87, 0.17, 10.07], [4.72, 7.39, 1.08], [10.78, 3.71, 5.9], [8.69, 3.5, 8.28], [8.01, 1.26, 6.45], [2.76, 10.34, 5.91], [1.57, 7.52, 1.06], [1.84, 2.25, 1.49], [2.1, 2.23, 7.08]]}}, "density": {"method": "The volume that VASP's r²SCAN+rVV10 gave after the learned potential's quench.", "known_error": "It was 4% from the measured density (root mean square) in 45 oxide glasses and dense films.", "g_per_cm3": 2.54}, "thermal_conductivity": {"method": "Calculated by the harmonic theory of Allen and Feldman, in r²SCAN+rVV10 without spin, by our plane-wave PAW DFT code. That relaxed the cell's atoms again at its volume, to 0.003 eV/Å, and found its force constants by perturbation theory, at 500 eV and Γ. They were interpolated to 4×4×4 wavevectors, with the long-ranged forces of the Born charges. A mode's diffusivity sums its couplings to the others by the heat flux, and we gave that sum's delta function a Gaussian's standard deviation of 1.3 meV, which is four spacings of the lower half of the modes. The modes have Bose–Einstein statistics, and the structure is frozen at every temperature. Anharmonicity, the long free paths of sound waves, any electrons' heat and a film's interfaces are left out.", "known_error": "It usually reads low, and it failed its check on films. For about 55 bulk oxide glasses at room temperature, it gave a median 0.8 of the measured value, and 0.65 to 1.1 for eight in ten. About a quarter of those were measured as diffusivities, which we multiplied by our own heat capacities. For 19 oxide and nitride films the median was 0.8 too, but that range was 0.5 to 1.6, and it predicted the changes between one laboratory's films no better than assuming none. In–Zn and In–Ga–Zn oxides read 0.45 to 0.75, and no oxide of Hf or Zr could be checked. Other temperatures are nearly unchecked, and the cold values can be much lower still, as Si₃N₄'s was at 100 K.", "cautions": ["Some of these results are doubtful; see the notes after them."], "at_300_k_w_per_m_k": 0.92, "along_x_y_and_z_at_300_k_w_per_m_k": [1.08, 0.892, 0.788], "by_temperature_w_per_m_k": {"100 K": 0.495, "150 K": 0.662, "200 K": 0.776, "250 K": 0.858, "300 K": 0.92, "400 K": 1.0, "500 K": 1.06, "600 K": 1.09}, "notes_on_the_results": {"cautions": ["In this cell, some interpolated modes away from Γ are imaginary, and are left out."]}}, "dielectric_response": {"method": "Perturbation theory in r²SCAN+rVV10 by our DFT code, on a shifted 2×2×2 mesh, with the ions' part from the harmonic modes at Γ. One soft mode can dominate that part in a cell.", "known_error": "These weren't themselves checked against measurements. In 356 oxide cells both constants were a median 2% above those of a method in VASP, whose static constant erred by about 25% against measured oxides. That one was 1.6 to 1.8 times too high for five of nine films with much La or Zr, and only 0.4 to 0.6 of the four highest measured constants, those of Nb₂O₅, SrTa₂O₆, LaLuO₃ and a bismuth borate.", "electronic_dielectric_constant": 2.33, "static_dielectric_constant": 6.83, "mean_born_charges_e": {"Na": 1.09, "O": -1.63, "Si": 3.12}}, "run_times": ["r²SCAN+rVV10 relaxation, perturbation theory with a field and Allen–Feldman sums in our DFT code (99 atoms): 433 s on 16 vCPUs (AMD EPYC)."]}